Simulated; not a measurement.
{"material": "amorphous Al₀.₈La₀.₂O₁.₀₉N₀.₂₇ on 4H-SiC", "family": "amorphous insulators on GaN and silicon carbide", "design": {"channel": "4H-SiC", "host": "Al", "guest": "La", "share": 0.2, "nitrogen": 0.2}, "what": "one periodic stack of amorphous Al₀.₈La₀.₂O₁.₀₉N₀.₂₇ and 4H-SiC(0001), with two interfaces", "formula": "Al38La9C120H24N15O60Si120", "method": "Quenched from the melt with the learned potential PET-MAD, and partly relaxed in r²SCAN with the channel's inner planes held. The barriers use this stack's line-up, HSE06 edges for the channel, and dielectric-dependent PBE0 edges for the vibrating glass. The channel is two mirrored halves, whose backs are capped with hydrogen and face each other across a gap.", "check_against_measurements": {"summary": "Barriers for holes were compared with 18 photoemission values from three groups, mostly of simple oxides on GaN. A change of insulator within one group's values was 0.63 eV off, against 1.03 eV for predicting no change, but among the metal oxides alone it was hardly better than predicting no change. Barriers for electrons failed the same check (1.6 eV off, no better than no change), and oxynitrides, the interface's own dipole and the other properties are unchecked.", "properties": {"barrier for holes": {"bar": "missed, with an error in a change of 0.63 eV, where 0.5 was allowed and predicting no change gives 1.03", "least_change_taken_as_resolved": "0.65 eV"}}, "failed": {"barrier for electrons": "an error in a change of 1.63 eV, against a bar of 0.50 and 1.60 for predicting no change"}}, "known_limit": "Against 12 measured cases on GaN and SiC, ten of this method's conduction edges were within about 0.8 eV, as often high as low. MgO's was about 3 eV too low, and that of an oxide of Al and Ti 1.5 eV too high. So a change in the barrier for electrons between insulators was no better than predicting none.", "caveats": ["By our own rule, a cell is partly crystallised if its cations' strongest Bragg peak is over half a perfect crystal's. Glassy ones have 0.15 to 0.4 of it, and some lie between.", "The hybrid's gaps of these glasses can miss those of real films by about 2 eV either way. Silica's is 9.9 eV against a measured 8.9 (Afanas'ev and Stesmans, 2000), and MgO's barriers on GaN are 2.3 eV for holes and 0.1 for electrons, against a measured 1.2 and 2.8 (Supardan and colleagues, 2019)."], "against_photoemission": "This very pair wasn't compared. In the check's Al₂O₃ on 4H-SiC, the insulator's conduction edge over the channel's valence edge is 0.82 eV below one group's measured value, and the barrier for holes is 0.71 eV above one group's measured value. Nitrogen moves the valence edge, and this design may miss by another amount.", "quench_ps": 13.8, "partly_crystallised": false, "strongest_bragg_peak_of_the_cations": 0.205, "barriers_ev": {"electrons": 0.59, "holes": 1.573}, "r2scan_gap_at_one_k_point_ev": 2.904, "largest_force_left_ev_angstrom": 0.075, "structure_from_learned_potential": {"lattice_angstrom": [[9.228, 5.328, 0.0], [-9.228, 5.328, 0.0], [0.0, 0.0, 45.121]], "sites_fractional": [["Si", 0.0002, 0.5023, 0.6087], ["Si", 0.1651, 0.8387, 0.6055], ["Si", 0.9955, 0.0018, 0.6058], ["Si", 0.1655, 0.3339, 0.6096], ["Si", 0.3282, 0.6702, 0.6062], ["Si", 0.329, 0.1674, 0.6086], ["Si", 0.4946, 0.5008, 0.6083], ["Si", 0.6668, 0.8308, 0.6065], ["Si", 0.4942, 0.9985, 0.6058], ["Si", 0.6626, 0.335, 0.6073], ["Si", 0.8361, 0.6683, 0.6075], ["Si", 0.8309, 0.1699, 0.6079], ["C", 0.1631, 0.6696, 0.5933], ["C", 0.3317, 0.0034, 0.5926], ["C", 0.1653, 0.1695, 0.5936], ["C", 0.3285, 0.5021, 0.5943], ["C", 0.499, 0.8329, 0.5928], ["C", 0.4955, 0.3338, 0.5942], ["C", 0.666, 0.6651, 0.5935], ["C", 0.8292, 0.0024, 0.5937], ["C", 0.664, 0.1672, 0.5935], ["C", 0.8327, 0.4992, 0.594], ["C", 0.9988, 0.836, 0.5924], ["C", 0.9991, 0.3341, 0.5948], ["Si", 0.1657, 0.6669, 0.5513], ["Si", 0.3331, 0.0011, 0.5511], ["Si", 0.167, 0.1677, 0.5518], ["Si", 0.3323, 0.5, 0.552], ["Si", 0.4999, 0.833, 0.5512], ["Si", 0.4989, 0.3332, 0.552], ["Si", 0.6664, 0.666, 0.5517], ["Si", 0.8325, 0.0007, 0.5515], ["Si", 0.6665, 0.1669, 0.5516], ["Si", 0.8332, 0.4997, 0.5519], ["Si", 0.9998, 0.8336, 0.5511], ["Si", 0.9998, 0.3332, 0.5522], ["C", 0.1667, 0.5, 0.5377], ["C", 0.3333, 0.8333, 0.5377], ["C", 0.1667, 1.0, 0.5377], ["C", 0.3333, 0.3333, 0.5377], ["C", 0.5, 0.6667, 0.5377], ["C", 0.5, 0.1667, 0.5377], ["C", 0.6667, 0.5, 0.5377], ["C", 0.8333, 0.8333, 0.5377], ["C", 0.6667, 1.0, 0.5377], ["C", 0.8333, 0.3333, 0.5377], ["C", 0.0, 0.6667, 0.5377], ["C", 0.0, 0.1667, 0.5377], ["Si", 0.1667, 0.5, 0.4957], ["Si", 0.3333, 0.8333, 0.4957], ["Si", 0.1667, 1.0, 0.4957], ["Si", 0.3333, 0.3333, 0.4957], ["Si", 0.5, 0.6667, 0.4957], ["Si", 0.5, 0.1667, 0.4957], ["Si", 0.6667, 0.5, 0.4957], ["Si", 0.8333, 0.8333, 0.4957], ["Si", 0.6667, 1.0, 0.4957], ["Si", 0.8333, 0.3333, 0.4957], ["Si", 0.0, 0.6667, 0.4957], ["Si", 0.0, 0.1667, 0.4957], ["C", 0.1667, 0.6667, 0.4818], ["C", 0.3333, 0.0, 0.4818], ["C", 0.1667, 0.1667, 0.4818], ["C", 0.3333, 0.5, 0.4818], ["C", 0.5, 0.8333, 0.4818], ["C", 0.5, 0.3333, 0.4818], ["C", 0.6667, 0.6667, 0.4818], ["C", 0.8333, 0.0, 0.4818], ["C", 0.6667, 0.1667, 0.4818], ["C", 0.8333, 0.5, 0.4818], ["C", 0.0, 0.8333, 0.4818], ["C", 0.0, 0.3333, 0.4818], ["Si", 0.1667, 0.6667, 0.4399], ["Si", 0.3333, 0.0, 0.4399], ["Si", 0.1667, 0.1667, 0.4399], ["Si", 0.3333, 0.5, 0.4399], ["Si", 0.5, 0.8333, 0.4399], ["Si", 0.5, 0.3333, 0.4399], ["Si", 0.6667, 0.6667, 0.4399], ["Si", 0.8333, 0.0, 0.4399], ["Si", 0.6667, 0.1667, 0.4399], ["Si", 0.8333, 0.5, 0.4399], ["Si", 0.0, 0.8333, 0.4399], ["Si", 0.0, 0.3333, 0.4399], ["C", 1.0, 0.5, 0.4261], ["C", 0.1667, 0.8333, 0.4261], ["C", 0.0, 0.0, 0.4261], ["C", 0.1667, 0.3333, 0.4261], ["C", 0.3333, 0.6667, 0.4261], ["C", 0.3333, 0.1667, 0.4261], ["C", 0.5, 0.5, 0.4261], ["C", 0.6667, 0.8333, 0.4261], ["C", 0.5, 1.0, 0.4261], ["C", 0.6667, 0.3333, 0.4261], ["C", 0.8333, 0.6667, 0.4261], ["C", 0.8333, 0.1667, 0.4261], ["Si", 1.0, 0.5, 0.3841], ["Si", 0.1667, 0.8333, 0.3841], ["Si", 0.0, 0.0, 0.3841], ["Si", 0.1667, 0.3333, 0.3841], ["Si", 0.3333, 0.6667, 0.3841], ["Si", 0.3333, 0.1667, 0.3841], ["Si", 0.5, 0.5, 0.3841], ["Si", 0.6667, 0.8333, 0.3841], ["Si", 0.5, 1.0, 0.3841], ["Si", 0.6667, 0.3333, 0.3841], ["Si", 0.8333, 0.6667, 0.3841], ["Si", 0.8333, 0.1667, 0.3841], ["C", 0.1667, 0.6667, 0.3702], ["C", 0.3333, 0.0, 0.3702], ["C", 0.1667, 0.1667, 0.3702], ["C", 0.3333, 0.5, 0.3702], ["C", 0.5, 0.8333, 0.3702], ["C", 0.5, 0.3333, 0.3702], ["C", 0.6667, 0.6667, 0.3702], ["C", 0.8333, 0.0, 0.3702], ["C", 0.6667, 0.1667, 0.3702], ["C", 0.8333, 0.5, 0.3702], ["C", 0.0, 0.8333, 0.3702], ["C", 0.0, 0.3333, 0.3702], ["H", 0.1667, 0.6667, 0.3465], ["H", 0.3333, 0.0, 0.3465], ["H", 0.1667, 0.1667, 0.3465], ["H", 0.3333, 0.5, 0.3465], ["H", 0.5, 0.8333, 0.3465], ["H", 0.5, 0.3333, 0.3465], ["H", 0.6667, 0.6667, 0.3465], ["H", 0.8333, 0.0, 0.3465], ["H", 0.6667, 0.1667, 0.3465], ["H", 0.8333, 0.5, 0.3465], ["H", 0.0, 0.8333, 0.3465], ["H", 0.0, 0.3333, 0.3465], ["Si", 0.0021, 0.5073, 0.0017], ["Si", 0.1707, 0.8416, 0.0003], ["Si", 0.0048, 0.0098, 0.0033], ["Si", 0.1746, 0.3378, 0.0011], ["Si", 0.333, 0.668, 0.9975], ["Si", 0.3398, 0.1716, 0.9983], ["Si", 0.5065, 0.5036, 0.9995], ["Si", 0.6749, 0.8424, 0.9981], ["Si", 0.5108, 0.0059, 0.9962], ["Si", 0.6736, 0.3415, 0.9999], ["Si", 0.8384, 0.6742, 0.0007], ["Si", 0.8399, 0.174, 0.0013], ["C", 0.1707, 0.6734, 0.0132], ["C", 0.3416, 0.0041, 0.012], ["C", 0.1734, 0.1717, 0.0153], ["C", 0.3401, 0.507, 0.0133], ["C", 0.5031, 0.836, 0.0109], ["C", 0.505, 0.3371, 0.0136], ["C", 0.6704, 0.6737, 0.0131], ["C", 0.8358, 0.0061, 0.0148], ["C", 0.6709, 0.1716, 0.0128], ["C", 0.8368, 0.5065, 0.0151], ["C", 0.0051, 0.8408, 0.0147], ["C", 0.0053, 0.3404, 0.0142], ["Si", 0.1677, 0.6681, 0.0557], ["Si", 0.3353, 0.0008, 0.0549], ["Si", 0.1683, 0.1676, 0.0563], ["Si", 0.3349, 0.5017, 0.0555], ["Si", 0.5002, 0.8335, 0.0546], ["Si", 0.5006, 0.3337, 0.0555], ["Si", 0.6668, 0.6679, 0.0554], ["Si", 0.8332, 0.0007, 0.0564], ["Si", 0.6666, 0.1671, 0.0554], ["Si", 0.8334, 0.5009, 0.0563], ["Si", 0.0011, 0.8344, 0.0563], ["Si", 0.0006, 0.3343, 0.0561], ["C", 0.1667, 0.5, 0.0696], ["C", 0.3333, 0.8333, 0.0696], ["C", 0.1667, 1.0, 0.0696], ["C", 0.3333, 0.3333, 0.0696], ["C", 0.5, 0.6667, 0.0696], ["C", 0.5, 0.1667, 0.0696], ["C", 0.6667, 0.5, 0.0696], ["C", 0.8333, 0.8333, 0.0696], ["C", 0.6667, 1.0, 0.0696], ["C", 0.8333, 0.3333, 0.0696], ["C", 0.0, 0.6667, 0.0696], ["C", 0.0, 0.1667, 0.0696], ["Si", 0.1667, 0.5, 0.1116], ["Si", 0.3333, 0.8333, 0.1116], ["Si", 0.1667, 1.0, 0.1116], ["Si", 0.3333, 0.3333, 0.1116], ["Si", 0.5, 0.6667, 0.1116], ["Si", 0.5, 0.1667, 0.1116], ["Si", 0.6667, 0.5, 0.1116], ["Si", 0.8333, 0.8333, 0.1116], ["Si", 0.6667, 1.0, 0.1116], ["Si", 0.8333, 0.3333, 0.1116], ["Si", 0.0, 0.6667, 0.1116], ["Si", 0.0, 0.1667, 0.1116], ["C", 0.1667, 0.6667, 0.1256], ["C", 0.3333, 0.0, 0.1256], ["C", 0.1667, 0.1667, 0.1256], ["C", 0.3333, 0.5, 0.1256], ["C", 0.5, 0.8333, 0.1256], ["C", 0.5, 0.3333, 0.1256], ["C", 0.6667, 0.6667, 0.1256], ["C", 0.8333, 0.0, 0.1256], ["C", 0.6667, 0.1667, 0.1256], ["C", 0.8333, 0.5, 0.1256], ["C", 0.0, 0.8333, 0.1256], ["C", 0.0, 0.3333, 0.1256], ["Si", 0.1667, 0.6667, 0.1674], ["Si", 0.3333, 0.0, 0.1674], ["Si", 0.1667, 0.1667, 0.1674], ["Si", 0.3333, 0.5, 0.1674], ["Si", 0.5, 0.8333, 0.1674], ["Si", 0.5, 0.3333, 0.1674], ["Si", 0.6667, 0.6667, 0.1674], ["Si", 0.8333, 0.0, 0.1674], ["Si", 0.6667, 0.1667, 0.1674], ["Si", 0.8333, 0.5, 0.1674], ["Si", 0.0, 0.8333, 0.1674], ["Si", 0.0, 0.3333, 0.1674], ["C", 1.0, 0.5, 0.1812], ["C", 0.1667, 0.8333, 0.1812], ["C", 0.0, 0.0, 0.1812], ["C", 0.1667, 0.3333, 0.1812], ["C", 0.3333, 0.6667, 0.1812], ["C", 0.3333, 0.1667, 0.1812], ["C", 0.5, 0.5, 0.1812], ["C", 0.6667, 0.8333, 0.1812], ["C", 0.5, 1.0, 0.1812], ["C", 0.6667, 0.3333, 0.1812], ["C", 0.8333, 0.6667, 0.1812], ["C", 0.8333, 0.1667, 0.1812], ["Si", 1.0, 0.5, 0.2232], ["Si", 0.1667, 0.8333, 0.2232], ["Si", 0.0, 0.0, 0.2232], ["Si", 0.1667, 0.3333, 0.2232], ["Si", 0.3333, 0.6667, 0.2232], ["Si", 0.3333, 0.1667, 0.2232], ["Si", 0.5, 0.5, 0.2232], ["Si", 0.6667, 0.8333, 0.2232], ["Si", 0.5, 1.0, 0.2232], ["Si", 0.6667, 0.3333, 0.2232], ["Si", 0.8333, 0.6667, 0.2232], ["Si", 0.8333, 0.1667, 0.2232], ["C", 0.1667, 0.6667, 0.2372], ["C", 0.3333, 0.0, 0.2372], ["C", 0.1667, 0.1667, 0.2372], ["C", 0.3333, 0.5, 0.2372], ["C", 0.5, 0.8333, 0.2372], ["C", 0.5, 0.3333, 0.2372], ["C", 0.6667, 0.6667, 0.2372], ["C", 0.8333, 0.0, 0.2372], ["C", 0.6667, 0.1667, 0.2372], ["C", 0.8333, 0.5, 0.2372], ["C", 0.0, 0.8333, 0.2372], ["C", 0.0, 0.3333, 0.2372], ["H", 0.1667, 0.6667, 0.2609], ["H", 0.3333, 0.0, 0.2609], ["H", 0.1667, 0.1667, 0.2609], ["H", 0.3333, 0.5, 0.2609], ["H", 0.5, 0.8333, 0.2609], ["H", 0.5, 0.3333, 0.2609], ["H", 0.6667, 0.6667, 0.2609], ["H", 0.8333, 0.0, 0.2609], ["H", 0.6667, 0.1667, 0.2609], ["H", 0.8333, 0.5, 0.2609], ["H", 0.0, 0.8333, 0.2609], ["H", 0.0, 0.3333, 0.2609], ["O", 0.0208, 0.3657, 0.9239], ["O", 0.2937, 0.3373, 0.7127], ["O", 0.0144, 0.2095, 0.6974], ["Al", 0.0475, 0.813, 0.7144], ["Al", 0.413, 0.4001, 0.8218], ["Al", 0.9979, 0.6731, 0.9439], ["O", 0.7774, 0.9532, 0.7162], ["N", 0.0876, 0.809, 0.7536], ["Al", 0.1642, 0.7022, 0.7684], ["O", 0.0194, 0.5096, 0.6444], ["O", 0.7549, 0.3665, 0.8079], ["O", 0.3432, 0.2943, 0.8569], ["Al", 0.7385, 0.337, 0.716], ["Al", 0.0223, 0.034, 0.8992], ["N", 0.7406, 0.217, 0.9133], ["O", 0.3062, 0.6548, 0.9605], ["N", 0.298, 0.6461, 0.7524], ["Al", 0.8854, 0.4057, 0.7806], ["La", 0.3524, 0.8574, 0.9203], ["N", 0.3305, 0.1668, 0.961], ["O", 0.8538, 0.7491, 0.7153], ["La", 0.517, 0.6421, 0.8863], ["O", 0.1623, 0.168, 0.9202], ["N", 0.8436, 0.6815, 0.9631], ["Al", 0.6111, 0.9704, 0.7139], ["O", 0.7478, 0.3642, 0.7541], ["O", 0.3383, 0.4786, 0.9171], ["Al", 0.2064, 0.4844, 0.9401], ["Al", 0.8461, 0.03, 0.8532], ["Al", 0.4362, 0.801, 0.7747], ["O", 0.4834, 0.4983, 0.6438], ["O", 0.9918, 0.9984, 0.6415], ["O", 0.6245, 0.3926, 0.7024], ["Al", 0.5861, 0.2428, 0.9043], ["N", 0.1794, 0.3357, 0.9639], ["O", 0.8514, 0.1825, 0.9639], ["Al", 0.6351, 0.1589, 0.6579], ["Al", 0.5928, 0.265, 0.7814], ["Al", 0.3619, 0.3367, 0.9396], ["N", 0.773, 0.1385, 0.8444], ["O", 0.5485, 0.5765, 0.8303], ["O", 0.9146, 0.4073, 0.6986], ["Al", 0.7571, 0.3092, 0.8441], ["La", 0.2874, 0.0357, 0.7887], ["Al", 0.1581, 0.0232, 0.9468], ["N", 0.2258, 0.3676, 0.8137], ["O", 0.1557, 0.8452, 0.9624], ["O", 0.3064, 0.1475, 0.6452], ["O", 0.7041, 0.686, 0.9168], ["La", 0.1549, 0.5458, 0.8397], ["N", 0.6829, 0.1548, 0.6977], ["N", 0.4442, 0.8341, 0.6935], ["O", 0.0375, 0.9148, 0.8063], ["Al", 0.6571, 0.7326, 0.8094], ["La", 0.6711, 0.5932, 0.6762], ["O", 0.7813, 0.8546, 0.8379], ["O", 0.2155, 0.5245, 0.6935], ["Al", 0.9228, 0.3072, 0.8881], ["O", 0.5909, 0.26, 0.8629], ["O", 0.6985, 0.3603, 0.9637], ["O", 0.5686, 0.9325, 0.7511], ["O", 0.9382, 0.2796, 0.77], ["Al", 0.0676, 0.5482, 0.6811], ["Al", 0.6956, 0.033, 0.9328], ["O", 0.1309, 0.7289, 0.6918], ["Al", 0.1941, 0.3525, 0.6837], ["Al", 0.9813, 0.0397, 0.7145], ["Al", 0.8466, 0.3605, 0.942], ["Al", 0.8737, 0.2304, 0.6839], ["O", 0.8133, 0.1769, 0.6458], ["O", 0.8405, 0.5217, 0.9201], ["O", 0.3216, 0.0244, 0.8394], ["O", 0.5363, 0.3726, 0.9169], ["O", 0.6585, 0.822, 0.6432], ["O", 0.3507, 0.7193, 0.8668], ["Al", 0.0176, 0.1952, 0.944], ["Al", 0.3765, 0.6614, 0.7153], ["O", 0.333, 0.7022, 0.643], ["La", 0.1804, 0.3725, 0.7623], ["O", 0.9957, 0.5167, 0.9646], ["O", 0.175, 0.8605, 0.6427], ["O", 0.5366, 0.0048, 0.9596], ["O", 0.3022, 0.8199, 0.795], ["Al", 0.8284, 0.8253, 0.9416], ["O", 0.0084, 0.8895, 0.9209], ["N", 0.4881, 0.9876, 0.6445], ["O", 0.0507, 0.5512, 0.7902], ["O", 0.7051, 0.87, 0.9615], ["O", 0.1032, 0.686, 0.9111], ["O", 0.5485, 0.8146, 0.8048], ["O", 0.4052, 0.0853, 0.8983], ["O", 0.5147, 0.4911, 0.9631], ["Al", 0.3963, 0.1661, 0.864], ["O", 0.8498, 0.6712, 0.6428], ["O", 0.6526, 0.3187, 0.6436], ["N", 0.0275, 0.0542, 0.8595], ["O", 0.4571, 0.1706, 0.7508], ["O", 0.0027, 0.0197, 0.9662], ["Al", 0.5141, 0.8324, 0.6565], ["O", 0.5642, 0.0961, 0.7974], ["Al", 0.1362, 0.9993, 0.6583], ["Al", 0.9459, 0.6043, 0.8862], ["Al", 0.6805, 0.5247, 0.9391], ["La", 0.4935, 0.9517, 0.8421], ["O", 0.5476, 0.6643, 0.7175], ["Al", 0.9624, 0.8676, 0.7707], ["La", 0.391, 0.1955, 0.7063], ["O", 0.8796, 0.0515, 0.917], ["O", 0.0827, 0.3298, 0.8693], ["La", 0.769, 0.049, 0.7829], ["O", 0.4679, 0.3079, 0.7986], ["O", 0.1652, 0.331, 0.6457], ["O", 0.013, 0.0462, 0.7536], ["Al", 0.7185, 0.7728, 0.7342], ["Al", 0.9694, 0.8732, 0.8416], ["N", 0.1171, 0.9958, 0.6979], ["Al", 0.293, 0.8279, 0.6671], ["Al", 0.16, 0.2507, 0.8484], ["O", 0.5769, 0.8938, 0.9062], ["N", 0.7606, 0.7884, 0.7741], ["O", 0.958, 0.7354, 0.8621], ["N", 0.9161, 0.4471, 0.8647]]}, "structure_after_r2scan": {"lattice_angstrom": [[9.228, 5.328, 0.0], [-9.228, 5.328, 0.0], [0.0, 0.0, 45.121]], "sites_fractional": [["Si", 0.9981, 0.4985, 0.6084], ["Si", 0.1631, 0.8339, 0.6055], ["Si", 0.9942, 0.9986, 0.6061], ["Si", 0.1629, 0.3296, 0.6094], ["Si", 0.3263, 0.6654, 0.6059], ["Si", 0.3262, 0.1629, 0.6089], ["Si", 0.493, 0.4974, 0.6082], ["Si", 0.6659, 0.8277, 0.6065], ["Si", 0.4917, 0.9941, 0.6063], ["Si", 0.6613, 0.3311, 0.6074], ["Si", 0.8339, 0.665, 0.6075], ["Si", 0.8301, 0.1663, 0.6074], ["C", 0.1615, 0.6659, 0.5931], ["C", 0.3299, 0.9998, 0.5928], ["C", 0.1637, 0.1662, 0.5936], ["C", 0.327, 0.4983, 0.5942], ["C", 0.4975, 0.8297, 0.5929], ["C", 0.4941, 0.3302, 0.5945], ["C", 0.6644, 0.6623, 0.5934], ["C", 0.8284, 0.9993, 0.5936], ["C", 0.6624, 0.1636, 0.5937], ["C", 0.8308, 0.4961, 0.594], ["C", 0.9974, 0.8328, 0.5926], ["C", 0.9975, 0.3312, 0.5946], ["Si", 0.1653, 0.6663, 0.5513], ["Si", 0.3328, 0.0006, 0.5513], ["Si", 0.1668, 0.1671, 0.5519], ["Si", 0.332, 0.4994, 0.552], ["Si", 0.4998, 0.8325, 0.5513], ["Si", 0.4985, 0.3325, 0.5522], ["Si", 0.6662, 0.6655, 0.5518], ["Si", 0.8325, 0.0001, 0.5515], ["Si", 0.666, 0.1661, 0.5516], ["Si", 0.8329, 0.4991, 0.552], ["Si", 0.9997, 0.8331, 0.5512], ["Si", 0.9996, 0.3327, 0.5522], ["C", 0.1667, 0.5, 0.5377], ["C", 0.3333, 0.8333, 0.5377], ["C", 0.1667, 1.0, 0.5377], ["C", 0.3333, 0.3333, 0.5377], ["C", 0.5, 0.6667, 0.5377], ["C", 0.5, 0.1667, 0.5377], ["C", 0.6667, 0.5, 0.5377], ["C", 0.8333, 0.8333, 0.5377], ["C", 0.6667, 1.0, 0.5377], ["C", 0.8333, 0.3333, 0.5377], ["C", 0.0, 0.6667, 0.5377], ["C", 0.0, 0.1667, 0.5377], ["Si", 0.1667, 0.5, 0.4957], ["Si", 0.3333, 0.8333, 0.4957], ["Si", 0.1667, 1.0, 0.4957], ["Si", 0.3333, 0.3333, 0.4957], ["Si", 0.5, 0.6667, 0.4957], ["Si", 0.5, 0.1667, 0.4957], ["Si", 0.6667, 0.5, 0.4957], ["Si", 0.8333, 0.8333, 0.4957], ["Si", 0.6667, 1.0, 0.4957], ["Si", 0.8333, 0.3333, 0.4957], ["Si", 0.0, 0.6667, 0.4957], ["Si", 0.0, 0.1667, 0.4957], ["C", 0.1667, 0.6667, 0.4818], ["C", 0.3333, 0.0, 0.4818], ["C", 0.1667, 0.1667, 0.4818], ["C", 0.3333, 0.5, 0.4818], ["C", 0.5, 0.8333, 0.4818], ["C", 0.5, 0.3333, 0.4818], ["C", 0.6667, 0.6667, 0.4818], ["C", 0.8333, 0.0, 0.4818], ["C", 0.6667, 0.1667, 0.4818], ["C", 0.8333, 0.5, 0.4818], ["C", 0.0, 0.8333, 0.4818], ["C", 0.0, 0.3333, 0.4818], ["Si", 0.1667, 0.6667, 0.4399], ["Si", 0.3333, 0.0, 0.4399], ["Si", 0.1667, 0.1667, 0.4399], ["Si", 0.3333, 0.5, 0.4399], ["Si", 0.5, 0.8333, 0.4399], ["Si", 0.5, 0.3333, 0.4399], ["Si", 0.6667, 0.6667, 0.4399], ["Si", 0.8333, 0.0, 0.4399], ["Si", 0.6667, 0.1667, 0.4399], ["Si", 0.8333, 0.5, 0.4399], ["Si", 0.0, 0.8333, 0.4399], ["Si", 0.0, 0.3333, 0.4399], ["C", 1.0, 0.5, 0.4261], ["C", 0.1667, 0.8333, 0.4261], ["C", 0.0, 0.0, 0.4261], ["C", 0.1667, 0.3333, 0.4261], ["C", 0.3333, 0.6667, 0.4261], ["C", 0.3333, 0.1667, 0.4261], ["C", 0.5, 0.5, 0.4261], ["C", 0.6667, 0.8333, 0.4261], ["C", 0.5, 1.0, 0.4261], ["C", 0.6667, 0.3333, 0.4261], ["C", 0.8333, 0.6667, 0.4261], ["C", 0.8333, 0.1667, 0.4261], ["Si", 1.0, 0.5, 0.3841], ["Si", 0.1667, 0.8333, 0.3841], ["Si", 0.0, 0.0, 0.3841], ["Si", 0.1667, 0.3333, 0.3841], ["Si", 0.3333, 0.6667, 0.3841], ["Si", 0.3333, 0.1667, 0.3841], ["Si", 0.5, 0.5, 0.3841], ["Si", 0.6667, 0.8333, 0.3841], ["Si", 0.5, 1.0, 0.3841], ["Si", 0.6667, 0.3333, 0.3841], ["Si", 0.8333, 0.6667, 0.3841], ["Si", 0.8333, 0.1667, 0.3841], ["C", 0.1667, 0.6667, 0.3702], ["C", 0.3333, 0.0, 0.3702], ["C", 0.1667, 0.1667, 0.3702], ["C", 0.3333, 0.5, 0.3702], ["C", 0.5, 0.8333, 0.3702], ["C", 0.5, 0.3333, 0.3702], ["C", 0.6667, 0.6667, 0.3702], ["C", 0.8333, 0.0, 0.3702], ["C", 0.6667, 0.1667, 0.3702], ["C", 0.8333, 0.5, 0.3702], ["C", 0.0, 0.8333, 0.3702], ["C", 0.0, 0.3333, 0.3702], ["H", 0.1667, 0.6667, 0.3465], ["H", 0.3333, 0.0, 0.3465], ["H", 0.1667, 0.1667, 0.3465], ["H", 0.3333, 0.5, 0.3465], ["H", 0.5, 0.8333, 0.3465], ["H", 0.5, 0.3333, 0.3465], ["H", 0.6667, 0.6667, 0.3465], ["H", 0.8333, 0.0, 0.3465], ["H", 0.6667, 0.1667, 0.3465], ["H", 0.8333, 0.5, 0.3465], ["H", 0.0, 0.8333, 0.3465], ["H", 0.0, 0.3333, 0.3465], ["Si", 0.0007, 0.5029, 0.0017], ["Si", 0.1693, 0.8371, 0.0004], ["Si", 0.0038, 0.0057, 0.0034], ["Si", 0.1729, 0.3334, 0.0011], ["Si", 0.3314, 0.6633, 0.9978], ["Si", 0.3379, 0.1672, 0.9986], ["Si", 0.505, 0.4994, 0.9997], ["Si", 0.6737, 0.8382, 0.9983], ["Si", 0.509, 0.0011, 0.9964], ["Si", 0.6721, 0.3374, 0.0002], ["Si", 0.8368, 0.6694, 0.0008], ["Si", 0.8389, 0.1702, 0.0014], ["C", 0.1694, 0.6696, 0.0133], ["C", 0.3403, 0.0001, 0.0122], ["C", 0.1719, 0.1682, 0.0155], ["C", 0.3388, 0.5031, 0.0133], ["C", 0.5019, 0.8319, 0.0111], ["C", 0.5039, 0.3336, 0.0138], ["C", 0.6691, 0.6699, 0.0132], ["C", 0.8349, 0.0026, 0.0148], ["C", 0.6698, 0.1679, 0.0129], ["C", 0.8358, 0.5026, 0.0152], ["C", 0.0038, 0.837, 0.0147], ["C", 0.0044, 0.3369, 0.0143], ["Si", 0.1674, 0.6674, 0.0556], ["Si", 0.335, 0.0, 0.0549], ["Si", 0.168, 0.1671, 0.0564], ["Si", 0.3347, 0.5009, 0.0554], ["Si", 0.4999, 0.8325, 0.0545], ["Si", 0.5003, 0.333, 0.0555], ["Si", 0.6665, 0.6672, 0.0554], ["Si", 0.833, 0.0002, 0.0563], ["Si", 0.6664, 0.1664, 0.0553], ["Si", 0.8333, 0.5002, 0.0563], ["Si", 0.0008, 0.8338, 0.0562], ["Si", 0.0005, 0.3338, 0.056], ["C", 0.1667, 0.5, 0.0696], ["C", 0.3333, 0.8333, 0.0696], ["C", 0.1667, 1.0, 0.0696], ["C", 0.3333, 0.3333, 0.0696], ["C", 0.5, 0.6667, 0.0696], ["C", 0.5, 0.1667, 0.0696], ["C", 0.6667, 0.5, 0.0696], ["C", 0.8333, 0.8333, 0.0696], ["C", 0.6667, 1.0, 0.0696], ["C", 0.8333, 0.3333, 0.0696], ["C", 0.0, 0.6667, 0.0696], ["C", 0.0, 0.1667, 0.0696], ["Si", 0.1667, 0.5, 0.1116], ["Si", 0.3333, 0.8333, 0.1116], ["Si", 0.1667, 1.0, 0.1116], ["Si", 0.3333, 0.3333, 0.1116], ["Si", 0.5, 0.6667, 0.1116], ["Si", 0.5, 0.1667, 0.1116], ["Si", 0.6667, 0.5, 0.1116], ["Si", 0.8333, 0.8333, 0.1116], ["Si", 0.6667, 1.0, 0.1116], ["Si", 0.8333, 0.3333, 0.1116], ["Si", 0.0, 0.6667, 0.1116], ["Si", 0.0, 0.1667, 0.1116], ["C", 0.1667, 0.6667, 0.1256], ["C", 0.3333, 0.0, 0.1256], ["C", 0.1667, 0.1667, 0.1256], ["C", 0.3333, 0.5, 0.1256], ["C", 0.5, 0.8333, 0.1256], ["C", 0.5, 0.3333, 0.1256], ["C", 0.6667, 0.6667, 0.1256], ["C", 0.8333, 0.0, 0.1256], ["C", 0.6667, 0.1667, 0.1256], ["C", 0.8333, 0.5, 0.1256], ["C", 0.0, 0.8333, 0.1256], ["C", 0.0, 0.3333, 0.1256], ["Si", 0.1667, 0.6667, 0.1674], ["Si", 0.3333, 0.0, 0.1674], ["Si", 0.1667, 0.1667, 0.1674], ["Si", 0.3333, 0.5, 0.1674], ["Si", 0.5, 0.8333, 0.1674], ["Si", 0.5, 0.3333, 0.1674], ["Si", 0.6667, 0.6667, 0.1674], ["Si", 0.8333, 0.0, 0.1674], ["Si", 0.6667, 0.1667, 0.1674], ["Si", 0.8333, 0.5, 0.1674], ["Si", 0.0, 0.8333, 0.1674], ["Si", 0.0, 0.3333, 0.1674], ["C", 1.0, 0.5, 0.1812], ["C", 0.1667, 0.8333, 0.1812], ["C", 0.0, 0.0, 0.1812], ["C", 0.1667, 0.3333, 0.1812], ["C", 0.3333, 0.6667, 0.1812], ["C", 0.3333, 0.1667, 0.1812], ["C", 0.5, 0.5, 0.1812], ["C", 0.6667, 0.8333, 0.1812], ["C", 0.5, 1.0, 0.1812], ["C", 0.6667, 0.3333, 0.1812], ["C", 0.8333, 0.6667, 0.1812], ["C", 0.8333, 0.1667, 0.1812], ["Si", 1.0, 0.5, 0.2232], ["Si", 0.1667, 0.8333, 0.2232], ["Si", 0.0, 0.0, 0.2232], ["Si", 0.1667, 0.3333, 0.2232], ["Si", 0.3333, 0.6667, 0.2232], ["Si", 0.3333, 0.1667, 0.2232], ["Si", 0.5, 0.5, 0.2232], ["Si", 0.6667, 0.8333, 0.2232], ["Si", 0.5, 1.0, 0.2232], ["Si", 0.6667, 0.3333, 0.2232], ["Si", 0.8333, 0.6667, 0.2232], ["Si", 0.8333, 0.1667, 0.2232], ["C", 0.1667, 0.6667, 0.2372], ["C", 0.3333, 0.0, 0.2372], ["C", 0.1667, 0.1667, 0.2372], ["C", 0.3333, 0.5, 0.2372], ["C", 0.5, 0.8333, 0.2372], ["C", 0.5, 0.3333, 0.2372], ["C", 0.6667, 0.6667, 0.2372], ["C", 0.8333, 0.0, 0.2372], ["C", 0.6667, 0.1667, 0.2372], ["C", 0.8333, 0.5, 0.2372], ["C", 0.0, 0.8333, 0.2372], ["C", 0.0, 0.3333, 0.2372], ["H", 0.1667, 0.6667, 0.2609], ["H", 0.3333, 0.0, 0.2609], ["H", 0.1667, 0.1667, 0.2609], ["H", 0.3333, 0.5, 0.2609], ["H", 0.5, 0.8333, 0.2609], ["H", 0.5, 0.3333, 0.2609], ["H", 0.6667, 0.6667, 0.2609], ["H", 0.8333, 0.0, 0.2609], ["H", 0.6667, 0.1667, 0.2609], ["H", 0.8333, 0.5, 0.2609], ["H", 0.0, 0.8333, 0.2609], ["H", 0.0, 0.3333, 0.2609], ["O", 0.0171, 0.3546, 0.9238], ["O", 0.2894, 0.3181, 0.7125], ["O", 0.0117, 0.1886, 0.6973], ["Al", 0.0424, 0.791, 0.7143], ["Al", 0.4063, 0.3735, 0.822], ["Al", 0.9946, 0.6655, 0.9436], ["O", 0.7737, 0.9324, 0.7172], ["N", 0.0812, 0.7838, 0.7536], ["Al", 0.1571, 0.6759, 0.768], ["O", 0.0151, 0.5032, 0.6441], ["O", 0.7471, 0.3384, 0.8078], ["O", 0.3342, 0.269, 0.8571], ["Al", 0.7358, 0.3142, 0.7158], ["Al", 0.0185, 0.0209, 0.8994], ["N", 0.7355, 0.2054, 0.9139], ["O", 0.3028, 0.646, 0.9608], ["N", 0.2933, 0.6245, 0.7519], ["Al", 0.8765, 0.3759, 0.7805], ["La", 0.3499, 0.8415, 0.9207], ["N", 0.3278, 0.1601, 0.9614], ["O", 0.8483, 0.7247, 0.7153], ["La", 0.5137, 0.618, 0.8858], ["O", 0.1578, 0.1566, 0.9201], ["N", 0.8402, 0.6724, 0.9632], ["Al", 0.6076, 0.9499, 0.7138], ["O", 0.7389, 0.3322, 0.7541], ["O", 0.3332, 0.4674, 0.9173], ["Al", 0.2014, 0.4753, 0.9401], ["Al", 0.8376, 0.0093, 0.8538], ["Al", 0.4297, 0.7785, 0.7747], ["O", 0.4815, 0.4939, 0.6438], ["O", 0.9905, 0.9938, 0.6418], ["O", 0.6201, 0.3684, 0.7028], ["Al", 0.5798, 0.2301, 0.9049], ["N", 0.1776, 0.3277, 0.9639], ["O", 0.8509, 0.1773, 0.9641], ["Al", 0.635, 0.1512, 0.6576], ["Al", 0.5841, 0.2355, 0.7816], ["Al", 0.3573, 0.3282, 0.9401], ["N", 0.7655, 0.1185, 0.8457], ["O", 0.5434, 0.5503, 0.8303], ["O", 0.9133, 0.3877, 0.6985], ["Al", 0.7499, 0.2888, 0.8446], ["La", 0.2792, 0.0074, 0.7899], ["Al", 0.1569, 0.015, 0.9468], ["N", 0.2198, 0.3439, 0.8138], ["O", 0.1534, 0.8382, 0.9625], ["O", 0.3001, 0.1386, 0.6455], ["O", 0.6994, 0.6743, 0.9172], ["La", 0.148, 0.5246, 0.8394], ["N", 0.6821, 0.1344, 0.6974], ["N", 0.4393, 0.8175, 0.6935], ["O", 0.0278, 0.8872, 0.8066], ["Al", 0.6493, 0.7062, 0.8092], ["La", 0.6664, 0.5698, 0.6758], ["O", 0.7719, 0.8345, 0.8376], ["O", 0.2125, 0.5064, 0.6931], ["Al", 0.9156, 0.2879, 0.8883], ["O", 0.5842, 0.2425, 0.8635], ["O", 0.6961, 0.3549, 0.9639], ["O", 0.5624, 0.9092, 0.751], ["O", 0.9311, 0.2506, 0.7701], ["Al", 0.0654, 0.5305, 0.6806], ["Al", 0.6915, 0.022, 0.9327], ["O", 0.1284, 0.7107, 0.6917], ["Al", 0.1912, 0.3345, 0.6833], ["Al", 0.9771, 0.0192, 0.715], ["Al", 0.844, 0.3506, 0.9421], ["Al", 0.8721, 0.2105, 0.6833], ["O", 0.8123, 0.1699, 0.6453], ["O", 0.8374, 0.5106, 0.9204], ["O", 0.3146, 0.996, 0.841], ["O", 0.5327, 0.3632, 0.9172], ["O", 0.6576, 0.8181, 0.6432], ["O", 0.3478, 0.6939, 0.8662], ["Al", 0.0152, 0.1856, 0.9439], ["Al", 0.3729, 0.6424, 0.7146], ["O", 0.3295, 0.6937, 0.6427], ["La", 0.176, 0.353, 0.7624], ["O", 0.9931, 0.5089, 0.9646], ["O", 0.1717, 0.8505, 0.6429], ["O", 0.5333, 0.9961, 0.9599], ["O", 0.2921, 0.7898, 0.7954], ["Al", 0.8232, 0.8139, 0.9416], ["O", 0.0047, 0.8776, 0.9215], ["N", 0.4848, 0.9803, 0.645], ["O", 0.0437, 0.5214, 0.7889], ["O", 0.7041, 0.8634, 0.9616], ["O", 0.1003, 0.6722, 0.9113], ["O", 0.5408, 0.7878, 0.8045], ["O", 0.3993, 0.0714, 0.8998], ["O", 0.5122, 0.4839, 0.9633], ["Al", 0.3897, 0.1426, 0.8643], ["O", 0.8447, 0.6665, 0.6429], ["O", 0.6514, 0.3122, 0.6439], ["N", 0.0192, 0.0326, 0.8594], ["O", 0.4462, 0.1439, 0.7513], ["O", 0.0024, 0.0141, 0.9663], ["Al", 0.5109, 0.8238, 0.6562], ["O", 0.5526, 0.0656, 0.7974], ["Al", 0.1306, 0.9865, 0.6584], ["Al", 0.9409, 0.5858, 0.8864], ["Al", 0.6774, 0.5126, 0.9398], ["La", 0.4911, 0.9286, 0.8424], ["O", 0.5426, 0.6427, 0.7169], ["Al", 0.9547, 0.8395, 0.7708], ["La", 0.385, 0.1744, 0.7067], ["O", 0.8765, 0.0415, 0.917], ["O", 0.0739, 0.3072, 0.8694], ["La", 0.7643, 0.0196, 0.7824], ["O", 0.4592, 0.277, 0.7997], ["O", 0.158, 0.322, 0.6455], ["O", 0.0061, 0.0195, 0.7541], ["Al", 0.7127, 0.7484, 0.734], ["Al", 0.9588, 0.8507, 0.8418], ["N", 0.1113, 0.9743, 0.6981], ["Al", 0.2875, 0.8135, 0.6669], ["Al", 0.1524, 0.2293, 0.8486], ["O", 0.5731, 0.8824, 0.9061], ["N", 0.7532, 0.7604, 0.7741], ["O", 0.9436, 0.7147, 0.8632], ["N", 0.9109, 0.4286, 0.8647]]}, "definitions": "The barrier for holes is the channel's valence edge less the insulator's, and that for electrons is the insulator's conduction edge less the channel's. By our own rule, the glass's valence edge passes over one filled level for every 20 anions, which in oxides usually puts it 0.2 to 0.7 eV under the highest, and with nitrogen can put it further. Its conduction edge passes over up to as many empty levels that are spread over fewer than ten atoms.", "run_times": ["r²SCAN and HSE06 on the channel's crystal (8 atoms): 8 s on 16 vCPUs (Intel Xeon).", "melt, quench and vibrations of the glass with PET-MAD, 6 runs (118 atoms): 2,097 to 2,229 s each on 4 vCPUs (AMD EPYC).", "r²SCAN relaxation of the glass in the DFT code, 6 runs (118 atoms): 132 to 334 s each on 16 vCPUs (Intel Xeon).", "levels of the glass in the DFT code, once with HSE06 and twice with dielectric-dependent PBE0, 6 runs (118 atoms): 230 to 458 s each on 16 vCPUs (AMD EPYC, Intel Xeon).", "melt and quench of the insulator on the channel with PET-MAD, 10 runs (290 atoms): 1,246 to 1,820 s each on 16 vCPUs (AMD EPYC).", "r²SCAN relaxation of the stack in the DFT code, 10 runs (386 atoms): 142 to 426 s each on 16 vCPUs (AMD EPYC, Intel Xeon)."]}